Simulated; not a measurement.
{"guest": "Rh", "face": "Cu(111)", "about": "Rh in place of Cu, from the face inwards. That bears on whether it gathers at the face of a growing film of Cu, or is buried in it.", "method": "Plane-wave PAW DFT in VASP 6.6.1, with its usual datasets at 450 eV. rev-vdW-DF2 made the structures, from the proposals of the learned potential PET-MAD. RPBE, BEEF-vdW and r²SCAN+rVV10 are single points on those, with all lengths scaled to each one's own lattice. The face is an ideal one, in a small cell with no other defect, and energies are electronic unless they say otherwise. The slab is Cu54, 10.4 Å thick with its lowest 18 atoms held, in a cell of 0.51 nm² by 23.9 Å. Its k-mesh is 3×3 for structures and 7×7 for energies, which are extrapolated from a Gaussian smearing of 0.2 eV, and have a dipole correction. The slab's runs have no spin, and each state was tested for a magnet from one start in rev-vdW-DF2. Against rev-vdW-DF2's, lengths are +2.0% in RPBE, +1.6% in BEEF-vdW, -1.0% in r²SCAN+rVV10. The guest is counted from solid Rh, and the atom that it replaces from solid Cu.", "search": "One Cu atom was replaced in each of 3 of its planes. At each site, PET-MAD relaxed 32 starts up to 1.5 Å off the site, and DFT the lowest one or two that stayed within 2.4 Å of it and left the other atoms on theirs. Any structure in which whole planes of the film had slid was set aside, even if lower, since these values are for the unfaulted film. The guest may be lower between the atoms, on top of the face, or where a neighbour has filled the site, none of which is sought here, and nor is any barrier.", "known_errors": ["Our check against measurements, mostly quoted ones, had only lone atoms in pure metals, with no halogen and only two on a lattice site. It added the interstitials' zero-point energies. For the deepest H's energy against the enthalpy of solution in the bulk, in 14 cases (H), rev-vdW-DF2 was off by a mean 0.11 eV (24% of their mean size), and by 21% in the changes between them, which met our mark. The first figure is 42% in RPBE, 52% in BEEF-vdW and 23% in r²SCAN+rVV10. For the face's state against the deepest, beside the enthalpy of segregation, in 15 cases (C, S, Si and H), rev-vdW-DF2 was off by a mean 0.29 eV (23% of their mean size), and by 56% in the changes between them, which missed our mark. The first figure is 25% in RPBE, 25% in BEEF-vdW and 30% in r²SCAN+rVV10. Those on a lattice site were off by 0.70 eV (50%) and 0.75 eV (79%), against measurements that we had marked beforehand as weak.", "In random samples, the differences between a case's states and tops moved by a mean 0.01 eV (1% of their mean size) and at most 0.10 eV, in 174 cases, with two more k-points each way in rev-vdW-DF2. Lone atoms' formation energies then moved by a mean 0.01 eV (1% of their mean size) and at most 0.14 eV, in 171 cases. The Bader charges' grid wasn't tested.", "Our DFT code, a second code with its own datasets, differed on the energies between states and tops by a mean 0.02 eV (1% of their mean size) and at most 0.14 eV, in 122 cases, and in r²SCAN+rVV10 by a mean 0.02 eV (1% of their mean size) and at most 0.15 eV, in 122 cases. It didn't repeat the formation energies.", "On lattice sites, a larger slab moved those differences in rev-vdW-DF2 by a mean 0.11 eV (13% of their mean size) and at most 0.53 eV, in 18 cases, and the formation energies by a mean 0.09 eV (5% of their mean size) and at most 0.59 eV, in 20 cases.", "Between the atoms, a larger slab moved those differences in rev-vdW-DF2 by a mean 0.08 eV (4% of their mean size) and at most 0.37 eV, in 9 cases, and the formation energies by a mean 0.05 eV (4% of their mean size) and at most 0.20 eV, in 9 cases.", "With three times the starts, on the same potential, 1 of 119 states and 1 of 15 tops were new or over 0.05 eV lower."], "sites": [{"site_under_the_outermost_atoms_Å": 0.0, "the_guest_lies": "in the site", "formation_energy_eV": {"rev-vdW-DF2": 0.2, "RPBE": 0.11, "BEEF-vdW": 0.12, "r²SCAN+rVV10": 0.1, "range": "0.10 eV, 75% of their mean size", "signs": "agree"}, "energy_over_that_at_4.1_Å_eV": {"rev-vdW-DF2": 0.27, "RPBE": 0.22, "BEEF-vdW": 0.25, "r²SCAN+rVV10": 0.2, "range": "0.07 eV, 30% of their mean size", "signs": "agree"}, "in_rev-vdW-DF2": {"move_off_the_site_Å": 0.03, "height_over_the_clean_face's_outermost_atoms_Å": 0.03, "nearest_neighbours_Å": {"Cu": [2.56, 2.56, 2.56, 2.56, 2.56, 2.56, 2.56, 2.57, 2.57]}, "bader_charge_e": -0.36, "largest_move_of_a_film_atom_Å": 0.04, "it_and_its_neighbours_Å": "Rh 0.00 0.00 0.03; Cu -1.28 0.74 -2.06; Cu 0.00 -1.47 -2.06; Cu 1.28 0.74 -2.06; Cu -2.56 0.00 0.03; Cu -1.28 -2.22 0.03; Cu 2.56 0.00 0.03; Cu 1.28 2.22 0.03; Cu 1.28 -2.22 0.03; Cu -1.28 2.22 0.03"}}, {"site_under_the_outermost_atoms_Å": 2.1, "the_guest_lies": "in the site", "formation_energy_eV": {"rev-vdW-DF2": 0.1, "RPBE": 0.03, "BEEF-vdW": 0.01, "r²SCAN+rVV10": 0.08, "range": "0.09 eV, of values near zero", "signs": "too near zero to tell"}, "energy_over_that_at_4.1_Å_eV": {"rev-vdW-DF2": 0.16, "RPBE": 0.15, "BEEF-vdW": 0.15, "r²SCAN+rVV10": 0.17, "range": "0.02 eV, 13% of their mean size", "signs": "agree"}, "in_rev-vdW-DF2": {"move_off_the_site_Å": 0.03, "height_over_the_clean_face's_outermost_atoms_Å": -2.02, "nearest_neighbours_Å": {"Cu": [2.56, 2.56, 2.56, 2.57, 2.57, 2.57, 2.57, 2.57, 2.57, 2.59, 2.59, 2.59]}, "bader_charge_e": -0.36, "largest_move_of_a_film_atom_Å": 0.06, "it_and_its_neighbours_Å": "Rh 0.00 0.00 -2.02; Cu 0.00 1.50 0.05; Cu 1.30 -0.75 0.05; Cu -1.30 -0.75 0.05; Cu -2.57 0.00 -2.05; Cu 2.57 0.00 -2.05; Cu -1.28 2.23 -2.05; Cu 1.29 2.23 -2.05; Cu -1.29 -2.23 -2.05; Cu 1.29 -2.23 -2.05; Cu -1.28 0.74 -4.15; Cu 0.00 -1.48 -4.15; Cu 1.28 0.74 -4.15"}}, {"site_under_the_outermost_atoms_Å": 4.1, "the_guest_lies": "in the site", "formation_energy_eV": {"rev-vdW-DF2": -0.06, "RPBE": -0.11, "BEEF-vdW": -0.14, "r²SCAN+rVV10": -0.09, "range": "0.08 eV, of values near zero", "signs": "agree"}, "in_rev-vdW-DF2": {"move_off_the_site_Å": 0.03, "height_over_the_clean_face's_outermost_atoms_Å": -4.11, "nearest_neighbours_Å": {"Cu": [2.57, 2.57, 2.57, 2.57, 2.57, 2.57, 2.58, 2.58, 2.58, 2.59, 2.59, 2.59]}, "bader_charge_e": -0.38, "largest_move_of_a_film_atom_Å": 0.05, "it_and_its_neighbours_Å": "Rh 0.00 0.00 -4.11; Cu -2.57 0.00 -4.13; Cu 1.28 2.23 -4.13; Cu 1.29 -2.23 -4.13; Cu 2.57 0.00 -4.13; Cu -1.29 -2.23 -4.13; Cu -1.29 2.23 -4.13; Cu 0.00 1.48 -2.01; Cu 1.28 -0.74 -2.01; Cu -1.28 -0.74 -2.01; Cu 0.00 -1.48 -6.24; Cu -1.28 0.74 -6.24; Cu 1.28 0.74 -6.24"}}], "run_times": ["rev-vdW-DF2 single points on a crystal at several volumes in VASP, 2 runs (1 atoms): 361 to 406 s each on 16 vCPUs (AMD EPYC).", "RPBE single points on a crystal at several volumes in VASP, 2 runs (1 atoms): 24 to 28 s each on 16 vCPUs (AMD EPYC, Intel Xeon).", "BEEF-vdW single points on a crystal at several volumes in VASP, 2 runs (1 atoms): 242 to 333 s each on 16 vCPUs (AMD EPYC, Intel Xeon).", "r²SCAN+rVV10 single points on a crystal at several volumes in VASP, 2 runs (1 atoms): 81 to 82 s each on 16 vCPUs (AMD EPYC).", "a search with the learned potential PET-MAD, 4 runs (54 atoms): 32 to 62 s each on 16 vCPUs (AMD EPYC, Intel Xeon).", "rev-vdW-DF2 relaxation of a slab in VASP, with the learned potential PET-MAD choosing the steps, 5 runs (54 atoms): 474 to 726 s each on 16 vCPUs (AMD EPYC).", "rev-vdW-DF2 single point on a slab in VASP, with Bader's charges by critic2, 4 runs (54 atoms): 702 to 1,107 s each on 16 vCPUs (AMD EPYC, Intel Xeon).", "RPBE, BEEF-vdW and r²SCAN+rVV10 single points on a slab in VASP, 4 runs (54 atoms): 5,132 to 9,430 s each on 16 vCPUs (AMD EPYC, Intel Xeon).", "rev-vdW-DF2 test for spin in VASP, 4 runs (54 atoms): 940 to 1,610 s each on 16 vCPUs (AMD EPYC, Intel Xeon)."]}